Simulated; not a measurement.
{"material": "amorphous SiO₂/largely crystalline HfO₂ with an oxide layer of 50% Hg and 50% Mo", "family": "dipole layers between amorphous silica and largely crystalline hafnia", "design": {"dopant": "Mo", "codopant": "Hg", "share": 50}, "added_cations_1e14_per_cm2": {"Hg": 3.63, "Mo": 3.63}, "method": "Learned potentials made this structure. NEP89 quenched the two films, and PET-MAD relaxed them, and then, with every mass set to 25 u, melted the middle of the stack at 5000 K, held it at 3200 K for 4.5 ps, cooled it to 1400 K in 9 ps and then to 100 K, and relaxed it. r²SCAN at 500 eV (PAW, Γ point, dipole correction) then relaxed it for up to 12 steps, towards 0.12 eV/Å. Atoms tagged 0 stayed where the potentials put them, and those tagged 2 moved as one body. The undoped stacks' and crystalline oxides' values were calculated beforehand in the DFT code, with the same PAW files. A threshold shift is the vacuum step of a blank, which is the same stack with a layer of HfO₂, less this stack's.", "check_against_measurements": "This method missed its check: for six elements, differences between mean shifts were 0.32 V off, where 0.25 was allowed and predicting no change gives 0.44. That supports a large change's direction, and not its size. The other quantities are unchecked. No measured shift was compared for Hg. No measured shift was compared for Mo.", "limits": "There is no silicon channel, gate metal or fixed charge, and the layer was put at the interface by hand. The potentials have no explicit long-range electrostatics. PET-MAD's energies favour large dipoles more than r²SCAN's do, so it probably exaggerates differences between layers. The slab's free faces can set its gap. The melt's height is fixed by an assumed volume for each oxide, which the added thickness mostly repeats.", "note": "This is one small glass. Its step scatters from glass to glass by 0.6 to 1.2 V, depending on the layer, so only the mean of many is a prediction. A state's shares are as the DFT code divides it among the atoms, and another division would give other shares.", "zero_of_the_shifts": "The blank only adds HfO₂ to HfO₂, which should shift nothing, yet its vacuum step lies 0.26 ± 0.05 V from that of the stack with no layer, for an unknown cause. So the zero of these shifts is unsure by about that much, and those from the blank were mostly more negative than the measured ones.", "threshold_shift_of_all_cells_V": {"mean": -0.669, "standard_error": 0.073, "cells": 98, "mean_from_the_stack_with_no_layer": -0.416}, "r2SCAN": {"vacuum_step_hafnia_less_silica_eV": -0.764, "slab_gap_eV": 1.629, "highest_filled_state_shares": {"Si": 0.0, "O": 0.95, "Hf": 0.04, "Hg": 0.01, "Mo": 0.01}, "lowest_empty_state_shares": {"Si": 0.02, "O": 0.36, "Hf": 0.0, "Hg": 0.02, "Mo": 0.6}, "threshold_shift_V": -0.762, "largest_force_left_eV_per_angstrom": 3.491, "dopants": {"Hg": {"effective_coordination_number": 2.06, "oxygen_bond_angstrom": 2.003, "share_of_its_oxygens_on_Si": 0.25, "share_of_its_oxygens_on_Hf": 0.62}, "Mo": {"effective_coordination_number": 4.13, "oxygen_bond_angstrom": 1.803, "share_of_its_oxygens_on_Si": 0.17, "share_of_its_oxygens_on_Hf": 0.56}}, "Si_O_Si_bridges": 43, "oxygens_on_one_Si": 10, "O_O_bonds": 0}, "structure_from_the_learned_potentials": {"cell_angstrom": [10.5, 10.5, 30.0], "elements": "Si Si O O Si O Si O Si Si O O O O O O Si O O Si O O Si O O O O O Si O O O O Si O O Si Si O O Si O Si Si O O Si Si O O O O O O Si O O O O O O O Si O O Si O Si Si O O Si O O O Hf Hf O Hf Hf O Hf Hf O O O O O O Hf O O O O O O O O O Hf Hf O O O Hf Hf O O O Hf O O O O Hf O Hf O O Hf Hf O Hf Hf Hf Hf O O O O O Hf O Hf O O O O O Hf O O O Hf Hg O O O Hg Hg O Mo O O O Mo O Mo O O O Mo O O O Hg O O", "tags": "101011110001111000100001101100000001100111100011101010011100011000010001112212221112122122111221222121121112122221211122121121211122221121211122111111111111111111111111", "positions_angstrom": [[10.356, 5.091, 10.994], [3.743, 7.962, 6.179], [0.14, 10.028, 12.73], [6.683, 7.696, 8.074], [7.866, 4.501, 12.99], [1.32, 7.921, 9.468], [6.759, 10.313, 11.962], [2.686, 5.591, 9.201], [7.82, 4.75, 7.232], [2.595, 2.684, 7.508], [5.491, 1.182, 6.345], [0.191, 1.154, 10.724], [2.007, 7.526, 13.145], [3.164, 2.222, 12.706], [6.132, 10.018, 10.471], [7.615, 5.301, 8.75], [2.109, 6.927, 8.488], [10.08, 1.79, 8.345], [5.969, 6.68, 10.469], [6.416, 6.373, 8.958], [4.412, 10.348, 8.307], [3.906, 3.559, 7.828], [4.159, 0.345, 6.771], [8.276, 0.388, 11.748], [6.684, 9.017, 12.888], [9.396, 4.462, 7.068], [5.075, 3.709, 13.836], [4.181, 1.21, 10.507], [6.806, 7.455, 6.462], [1.114, 6.364, 7.356], [6.284, 1.548, 8.842], [2.072, 2.208, 8.945], [2.573, 7.153, 5.327], [4.028, 4.717, 8.948], [5.128, 5.672, 8.296], [9.854, 6.404, 10.12], [10.184, 7.904, 9.56], [6.64, 1.864, 7.276], [7.368, 5.939, 6.206], [1.253, 5.472, 11.712], [8.005, 4.427, 15.946], [9.195, 3.488, 16.489], [9.81, 10.45, 11.424], [9.496, 8.738, 6.534], [3.752, 9.564, 5.879], [1.523, 3.654, 6.835], [4.077, 1.063, 12.118], [0.527, 2.251, 9.576], [4.684, 4.347, 10.408], [0.493, 5.216, 5.139], [6.558, 5.153, 12.312], [6.892, 3.44, 6.999], [7.187, 0.858, 15.04], [9.544, 8.254, 8.095], [1.056, 6.641, 5.764], [9.167, 4.738, 12.043], [9.711, 9.116, 10.49], [0.138, 3.756, 10.074], [3.296, 7.754, 7.743], [2.926, 1.389, 6.618], [8.011, 1.134, 6.879], [7.572, 2.943, 13.328], [2.401, 6.002, 12.758], [10.473, 7.84, 5.582], [5.292, 7.533, 5.846], [9.605, 1.288, 6.851], [10.063, 10.273, 6.469], [5.253, 0.501, 9.536], [0.107, 3.94, 6.131], [7.954, 8.522, 5.992], [10.096, 2.412, 5.742], [5.266, 5.529, 11.427], [3.296, 5.853, 21.076], [8.534, 9.341, 20.948], [1.903, 4.108, 23.044], [8.622, 0.607, 24.426], [4.577, 0.504, 20.668], [4.621, 7.613, 22.85], [3.376, 0.61, 24.435], [6.037, 2.359, 23.325], [2.098, 5.549, 17.426], [1.841, 9.466, 13.477], [1.483, 2.447, 19.326], [9.873, 4.112, 22.84], [0.562, 2.381, 21.202], [9.872, 0.61, 22.844], [4.672, 2.363, 24.802], [5.877, 9.389, 21.212], [4.622, 0.613, 22.848], [0.789, 5.86, 23.326], [2.806, 1.02, 19.981], [6.686, 3.447, 15.975], [3.615, 6.733, 18.844], [9.871, 7.611, 22.841], [1.902, 7.611, 23.046], [0.352, 0.638, 19.26], [9.92, 2.362, 24.8], [7.48, 9.36, 24.85], [7.479, 5.855, 24.855], [7.075, 9.358, 19.51], [6.037, 9.36, 23.328], [1.6, 1.976, 17.312], [2.28, 9.859, 17.693], [2.229, 2.36, 24.861], [9.748, 7.589, 20.694], [9.472, 0.739, 20.714], [2.413, 4.961, 13.997], [2.23, 9.36, 24.86], [0.536, 9.423, 21.253], [3.374, 7.61, 24.437], [7.151, 0.609, 23.034], [4.622, 4.117, 22.85], [1.902, 0.61, 23.047], [3.429, 9.098, 20.566], [0.789, 2.359, 23.329], [5.364, 2.366, 21.104], [3.353, 3.236, 14.429], [5.839, 5.814, 21.233], [9.921, 9.356, 24.8], [8.626, 7.606, 24.427], [9.559, 4.219, 20.784], [7.478, 2.357, 24.849], [1.746, 9.58, 19.641], [4.675, 7.42, 20.546], [0.788, 9.359, 23.329], [1.88, 5.772, 19.602], [7.152, 4.11, 23.035], [5.717, 1.018, 12.599], [8.533, 2.53, 20.658], [1.876, 0.9, 14.761], [7.148, 7.607, 23.042], [3.374, 4.109, 24.436], [9.92, 5.857, 24.797], [8.625, 4.107, 24.425], [0.571, 5.879, 21.246], [2.936, 3.845, 19.576], [4.671, 5.86, 24.812], [1.738, 9.044, 15.426], [2.228, 5.86, 24.856], [4.651, 4.263, 20.688], [9.87, 7.391, 16.232], [7.736, 5.681, 16.987], [4.673, 9.362, 24.806], [6.034, 5.857, 23.333], [5.621, 9.152, 14.643], [3.941, 6.082, 12.168], [8.193, 5.127, 14.486], [5.477, 0.114, 18.935], [4.794, 9.775, 16.99], [8.601, 1.941, 17.644], [8.215, 0.484, 18.976], [8.421, 7.395, 17.121], [10.169, 0.153, 16.42], [3.461, 10.13, 12.565], [6.034, 7.754, 19.119], [6.266, 2.245, 14.593], [0.351, 4.201, 19.228], [4.138, 5.252, 17.473], [8.757, 8.042, 18.795], [8.636, 5.94, 20.543], [4.899, 6.292, 16.37], [1.347, 0.408, 16.412], [0.909, 7.652, 19.376], [5.302, 4.61, 18.721], [4.654, 1.61, 15.137], [1.858, 7.268, 16.376], [7.416, 8.597, 16.447], [3.731, 3.827, 16.468]]}, "structure_after_r2SCAN": {"cell_angstrom": [10.5, 10.5, 30.0], "elements": "Si Si O O Si O Si O Si Si O O O O O O Si O O Si O O Si O O O O O Si O O O O Si O O Si Si O O Si O Si Si O O Si Si O O O O O O Si O O O O O O O Si O O Si O Si Si O O Si O O O Hf Hf O Hf Hf O Hf Hf O O O O O O Hf O O O O O O O O O Hf Hf O O O Hf Hf O O O Hf O O O O Hf O Hf O O Hf Hf O Hf Hf Hf Hf O O O O O Hf O Hf O O O O O Hf O O O Hf Hg O O O Hg Hg O Mo O O O Mo O Mo O O O Mo O O O Hg O O", "tags": "101011110001111000100001101100000001100111100011101010011100011000010001112212221112122122111221222121121112122221211122121121211122221121211122111111111111111111111111", "positions_angstrom": [[10.41, 5.087, 10.954], [3.743, 7.962, 6.179], [0.273, 9.975, 12.707], [6.683, 7.696, 8.074], [7.942, 4.545, 12.96], [1.342, 7.951, 9.458], [6.936, 10.31, 11.86], [2.69, 5.598, 9.224], [7.82, 4.75, 7.232], [2.595, 2.684, 7.508], [5.491, 1.182, 6.345], [0.299, 1.159, 10.727], [2.09, 7.377, 13.236], [3.384, 2.165, 12.772], [6.264, 10.006, 10.408], [7.615, 5.301, 8.75], [2.109, 6.927, 8.488], [10.08, 1.79, 8.345], [6.002, 6.637, 10.494], [6.416, 6.373, 8.958], [4.412, 10.348, 8.307], [3.906, 3.559, 7.828], [4.159, 0.345, 6.771], [8.418, 0.474, 11.732], [6.996, 8.917, 12.667], [9.396, 4.462, 7.068], [5.186, 3.414, 13.966], [4.244, 1.094, 10.56], [6.806, 7.455, 6.462], [1.114, 6.364, 7.356], [6.284, 1.548, 8.842], [2.072, 2.208, 8.945], [2.573, 7.153, 5.327], [4.028, 4.717, 8.948], [5.128, 5.672, 8.296], [9.923, 6.417, 10.115], [10.208, 7.922, 9.542], [6.64, 1.864, 7.276], [7.368, 5.939, 6.206], [1.257, 5.406, 11.787], [8.213, 4.478, 15.924], [9.456, 3.62, 16.435], [9.936, 10.455, 11.415], [9.496, 8.738, 6.534], [3.752, 9.564, 5.879], [1.523, 3.654, 6.835], [4.218, 0.96, 12.169], [0.544, 2.253, 9.554], [4.712, 4.303, 10.386], [0.493, 5.216, 5.139], [6.541, 5.069, 12.372], [6.892, 3.44, 6.999], [7.306, 0.84, 15.034], [9.544, 8.254, 8.095], [1.056, 6.641, 5.764], [9.183, 4.773, 11.979], [9.756, 9.138, 10.484], [0.167, 3.756, 10.052], [3.296, 7.754, 7.743], [2.926, 1.389, 6.618], [8.011, 1.134, 6.879], [7.742, 2.953, 13.317], [2.46, 5.851, 12.796], [10.473, 7.84, 5.582], [5.292, 7.533, 5.846], [9.605, 1.288, 6.851], [10.063, 10.273, 6.469], [5.292, 0.468, 9.518], [0.107, 3.94, 6.131], [7.954, 8.522, 5.992], [10.096, 2.412, 5.742], [5.295, 5.465, 11.409], [3.55, 5.974, 21.063], [8.828, 9.422, 20.886], [2.177, 4.23, 23.024], [8.896, 0.729, 24.406], [4.814, 0.622, 20.718], [4.895, 7.734, 22.831], [3.65, 0.731, 24.416], [6.31, 2.48, 23.306], [2.354, 5.669, 17.394], [1.956, 9.317, 13.443], [1.744, 2.57, 19.314], [10.147, 4.233, 22.82], [0.848, 2.492, 21.169], [10.146, 0.732, 22.824], [4.946, 2.484, 24.782], [6.153, 9.535, 21.181], [4.895, 0.734, 22.828], [1.063, 5.981, 23.306], [3.104, 1.132, 19.894], [6.953, 3.414, 15.916], [3.939, 6.763, 18.819], [10.144, 7.732, 22.821], [2.176, 7.733, 23.026], [0.632, 0.749, 19.238], [10.194, 2.483, 24.78], [7.754, 9.482, 24.83], [7.753, 5.977, 24.835], [7.346, 9.471, 19.505], [6.31, 9.481, 23.308], [1.782, 2.115, 17.273], [2.461, 9.96, 17.633], [2.503, 2.481, 24.842], [10.033, 7.683, 20.687], [9.764, 0.846, 20.7], [2.544, 4.764, 13.996], [2.504, 9.482, 24.841], [0.819, 9.545, 21.223], [3.648, 7.731, 24.418], [7.425, 0.731, 23.014], [4.896, 4.238, 22.83], [2.175, 0.731, 23.028], [3.707, 9.208, 20.524], [1.063, 2.48, 23.31], [5.61, 2.482, 21.076], [3.285, 2.996, 14.55], [6.099, 5.909, 21.192], [10.195, 9.477, 24.78], [8.899, 7.727, 24.407], [9.826, 4.325, 20.77], [7.752, 2.478, 24.829], [2.03, 9.693, 19.598], [4.947, 7.513, 20.538], [1.062, 9.48, 23.309], [2.143, 5.876, 19.583], [7.426, 4.231, 23.016], [5.881, 0.919, 12.62], [8.822, 2.626, 20.633], [2.032, 1.111, 14.806], [7.422, 7.729, 23.022], [3.648, 4.231, 24.417], [10.194, 5.978, 24.777], [8.898, 4.228, 24.405], [0.842, 6.001, 21.218], [3.211, 3.969, 19.509], [4.945, 5.982, 24.792], [1.848, 9.124, 15.391], [2.502, 5.982, 24.837], [4.902, 4.376, 20.671], [9.618, 7.513, 15.869], [7.884, 5.707, 16.99], [4.947, 9.483, 24.787], [6.308, 5.978, 23.314], [6.973, 8.964, 14.59], [3.977, 5.978, 12.176], [8.294, 5.165, 14.444], [5.761, 0.244, 18.955], [5.198, 11.116, 17.041], [8.918, 2.043, 17.604], [8.5, 0.573, 18.928], [8.446, 7.423, 17.152], [10.341, 0.189, 16.461], [3.591, 10.043, 12.645], [6.399, 7.797, 19.158], [6.458, 2.264, 14.527], [0.628, 4.319, 19.215], [4.409, 5.299, 17.454], [8.99, 8.097, 18.674], [8.912, 6.059, 20.51], [5.241, 6.29, 16.367], [1.513, 0.513, 16.448], [1.178, 7.768, 19.331], [5.575, 4.609, 18.657], [4.763, 1.479, 15.341], [2.038, 7.394, 16.405], [7.161, 8.524, 16.525], [3.949, 3.896, 16.423]]}, "run_times": ["melt and quench of 2 cells with the learned potential PET-MAD, 64 runs (168 atoms): 3,523 to 6,731 s each on 4 vCPUs (AMD EPYC, Intel Xeon).", "r²SCAN relaxation, 121 runs (168 atoms): 166 to 1,417 s each on 16 vCPUs (AMD EPYC, Intel Xeon).", "HSE06 single point, 3 runs (168 atoms): 482 to 1,076 s each on 16 vCPUs (AMD EPYC, Intel Xeon)."]}